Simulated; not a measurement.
{"molecule": "Y(OH)3", "what": "How trihydroxoyttrium ionises, takes up an electron and breaks into ions, in the gas", "formula": "H3O3Y", "ligands": {"OH": "hydroxo"}, "about": "Each species is calculated as one molecule in vacuum, in its lowest form found. Molecules are chosen to fill series, and some have never been made.", "series": ["The ions of M(OH)3, in the gas", "The ions of YX3, in the gas", "The ions of YH₃₋ₙ(OH)ₙ, in the gas", "The ions of YMe₃₋ₙ(OH)ₙ, in the gas", "The ions of YEt₃₋ₙ(OH)ₙ, in the gas", "The ions of YI₃₋ₙ(OH)ₙ, in the gas", "The ions of Y(NMe2)₃₋ₙ(OH)ₙ, in the gas", "The ions of Y(OH)ₙ, in the gas", "The ions of Y(OH)₃₋ₙ(OEt)ₙ, in the gas", "Ions by the loss of OH from M(OH)3, in the gas", "Ions by the loss of X from YX3, in the gas", "Ions by the loss of OH from Y(OH)ₙ, in the gas"], "method": {"program": "PySCF 2.15.1, with density fitting. Our own code converges most of its orbitals, by direct minimisation, moves the atoms, and does some of its sums in a faster order.", "structures": "Relaxed in ωB97X-D3(BJ) and def2-TZVP (def2-SVP on C and H past 12 atoms), with core potentials beyond Kr, and with diffuse s and p functions for an anion. Differences of its forces gave the harmonic vibrations. Hirshfeld's charges and spins rest on spherical, spin-restricted Hartree–Fock atoms in their ground configurations, with fractional fillings.", "search": "A neutral's shapes, conformers and spins were searched with the learned potential OrbMol-v2, and then with DFT. Each ion was relaxed in its likely spins, first in def2-SVP, from the neutral's structure, from forms that the potential proposed and, with up to 8 atoms, from stretched and bent ones. It's the lowest form that any start reached, even if its bonds changed. Other isomers weren't searched for, and may lie lower.", "energies": "Differences of single points on those structures, with all electrons and scalar relativity (X2C), in x2c-TZVPPall with diffuse s, p and d functions (on H, x2c-TZVPall with a diffuse s). Each electronic state is the lowest found in ωB97X-D3(BJ), and the other methods start from it. Open shells are unrestricted, and so is a singlet where that was found to lower it. The main method is ωB97M-V, whose VV10 term is added after convergence, and B2GP-PLYP is a double hybrid. Each species has the spin that is lowest in ωB97M-V, unless all three other functionals put another lower. PBE0, and r²SCAN more so, tend to spread a hole or an extra electron too widely, which makes such ions too stable. An anion counts only if it holds its electron, in ωB97M-V and at its own structure, since the energy of one that doesn't depends on the basis.", "CCSD(T)": "On BHandHLYP's determinant of the same state, in x2c-QZVPPall with diffuse s to f functions (on H, x2c-TZVPPall with diffuse s and p). The empty orbitals are cut to the natural ones with fillings over about 10⁻⁴, and MP2 adds the rest. The valence is correlated, with the outer core of groups 1 to 12 and the filled d shell of groups 13 and 14. It isn't extrapolated to a complete basis.", "shared_terms": "Every method's value includes the same spin–orbit shift, from two-component X2C with Boettger's screening, in a split-valence basis, with 30% exact and 70% non-collinear Slater exchange, whose spin part is scaled where a transition metal's spin would otherwise change. In tests that scaling itself lowered a state by up to 0.14 eV (2% of an ionisation energy), and which states had it isn't recorded. The shift can also miss much of a degenerate level's lowering, which matters most in small radicals of heavy metals. Adiabatic values and thresholds are for 0 K, with the same unscaled zero-point energies. Vertical ones have none. An affinity is positive where the anion lies below the neutral.", "neutrals_whose_search_was_refined_in_PBE0-D3(BJ)_in_dft": ["Y(OH)3", "Y(OH)2", "OH"]}, "checks_against_measurements": ["On 24 measured vertical ionisation energies of transition metals' compounds (d⁰ and d¹⁰ halides and oxides, metallocenes and two carbonyls), ωB97M-V is off by a mean of 0.22 eV (2.3%), which passes the limit of 5% that was set beforehand, as do its trends. It had no case like this one, so this counts as unchecked.", "On 23 measured adiabatic ionisation energies of transition metals' compounds (small oxides, carbonyls, Cp compounds and three monofluorides), ωB97M-V is off by a mean of 0.22 eV (2.9%), which passes the limit of 5% that was set beforehand, as do its trends. It had no case like this one, so this counts as unchecked.", "On 36 measured adiabatic electron affinities of transition metals' compounds (mostly oxides and carbonyls, with only two halides), ωB97M-V is off by a mean of 0.20 eV (9.8%), which passes the limit of 12% that was set beforehand, as do its trends. It had no case like this one, so this counts as unchecked.", "On 14 measured vertical detachment energies (two thirds of them of metal halides' closed-shell anions), ωB97M-V is off by a mean of 0.13 eV (2.7%), but that is too few to judge. It gave no value for 1 more. Its mean signed error is -2.0%, and its largest is 0.22 eV. Its differences between related molecules are 17% off, and 5 of the 5 that are clearly not zero have the right sign. The other methods' mean errors are PBE0-D3(BJ) 11.1% on 14, r²SCAN-D4 15.0% on 14, B2GP-PLYP-D3(BJ) 5.4% on 14, CCSD(T) 1.2% on 14.", "On 16 measured thresholds of dissociative ionisation (of halomethanes, three hydrides and three carbonyls), ωB97M-V is off by a mean of 0.25 eV (2.1%), which passes the limit of 3% that was set beforehand, as do its trends. It had no case like this one, so this counts as unchecked.", "Vertical affinities and the other thresholds have no check of their own."], "check_of_the_search": "120 of these molecules, of up to 25 atoms, were drawn at random and calculated again from other starts, with twice the search. Of 63 main-group ones, 59 kept their ionisation energies and adiabatic affinity within 0.05 eV (about 0.5% of an ionisation energy), and in 1 a value changed by over 0.2 eV or only one search found the ion. Of 57 with a transition metal, 54 kept their ionisation energies and adiabatic affinity within 0.05 eV (about 0.5% of an ionisation energy), and in none a value changed by over 0.2 eV or only one search found the ion.", "check_in_a_second_code": "Psi4 1.11 repeated ωB97M-V's single points for 56 small molecules drawn at random, from its own first guess and with no search for the electronic state. Of 99 adiabatic ionisation energies and affinities, 88 agree within 0.02 eV (about 0.2% of an ionisation energy, or 1% of an affinity), and 9 differ by over 0.1 eV. In 8 of those Psi4's total energies are the higher, as they would be if it stopped in a higher state. The median difference is 0.3 meV. ", "doubts": ["Some of these results are doubtful; see the notes after them."], "ionisation": {"vertical_ionisation_energy": {"eV": {"ωB97M-V": 10.56, "PBE0-D3(BJ)": 9.93, "r²SCAN-D4": 9.5, "B2GP-PLYP-D3(BJ)": 10.36, "CCSD(T)": 10.7}, "agreement": "They agree on its sign, and span 1.20 eV (11% of ωB97M-V's).", "of_which_eV": {"spin–orbit": 0.0}}, "adiabatic_ionisation_energy": {"eV": {"ωB97M-V": 9.7, "PBE0-D3(BJ)": 9.45, "r²SCAN-D4": 9.26, "B2GP-PLYP-D3(BJ)": 9.78, "CCSD(T)": 9.9}, "agreement": "They agree on its sign, and span 0.64 eV (7% of ωB97M-V's).", "of_which_eV": {"zero-point": 0.0, "spin–orbit": 0.0}}, "the_ion's_relaxation_from_the_neutral's_structure_in_ωB97M-V_eV": -0.86, "the_orbital_that_is_emptied_in_ωB97M-V": {"percent_on": {"O 2p": 99}, "rms_radius_Å": 2.2, "without_that_electron_it_is_a": "doublet"}}, "attachment": {"adiabatic_electron_affinity": {"eV": {"ωB97M-V": 0.21, "PBE0-D3(BJ)": 0.39, "r²SCAN-D4": 0.41, "B2GP-PLYP-D3(BJ)": 0.34, "CCSD(T)": 0.38}, "agreement": "They agree on its sign, and span 0.20 eV (95% of ωB97M-V's).", "of_which_eV": {"zero-point": 0.08, "spin–orbit": 0.0}}, "anion's_vertical_detachment_energy": {"eV": {"ωB97M-V": 0.37, "PBE0-D3(BJ)": 0.56, "r²SCAN-D4": 0.54, "B2GP-PLYP-D3(BJ)": 0.5, "CCSD(T)": 0.55}, "agreement": "They agree on its sign, and span 0.19 eV (51% of ωB97M-V's).", "of_which_eV": {"spin–orbit": 0.0}}, "the_extra_electron's_orbital_in_the_relaxed_anion_in_ωB97M-V": {"percent_on": {"Y 5s": 44, "Y 4d": 15, "beyond the free atoms' filled and partly filled shells": 39}, "rms_radius_Å": 3.2, "without_that_electron_it_is_a": "singlet"}, "notes": ["At the neutral's structure, Y(OH)3⁻ isn't bound in these calculations, so no vertical affinity is given."]}, "breaking": {"a_threshold_is": "The least energy that an electron has to bring, for two parts at rest in their lowest forms. An ion can appear later than that, since no barrier or rate of breaking is calculated, and attachment happens only at the molecule's resonances, which aren't calculated either. A negative threshold means that the step gives out energy. To break a bond into neutrals or an ion pair, an electron usually has to excite the molecule first, which can take several eV more than the energy given. Only the breaks that are listed were calculated, and another, such as one within a ligand or the loss of H2 or HX, may need less.", "breaks": [{"parts": [{"species": "Y(OH)2", "name": "dihydroxoyttrium", "spins": {"Y(OH)2": "doublet", "Y(OH)2⁺": "singlet", "Y(OH)2⁻": "singlet"}, "in_ωB97M-V_eV": {"adiabatic ionisation energy": 5.58, "adiabatic electron affinity": 0.75}}, {"species": "OH", "name": "hydroxyl radical", "spins": {"OH": "doublet", "OH⁺": "triplet", "OH⁻": "singlet"}, "in_ωB97M-V_eV": {"adiabatic ionisation energy": 12.98, "adiabatic electron affinity": 1.7}}], "thresholds": [{"bond dissociation energy at 0 K": "Y(OH)3 → Y(OH)2 + OH", "eV": {"ωB97M-V": 5.35, "PBE0-D3(BJ)": 5.1, "r²SCAN-D4": 5.15, "B2GP-PLYP-D3(BJ)": 5.27, "CCSD(T)": 5.35}, "agreement": "They agree on its sign, and span 0.25 eV (5% of ωB97M-V's).", "of_which_eV": {"zero-point": -0.11, "spin–orbit": 0.0}}, {"dissociative ionisation": "e⁻ + Y(OH)3 → Y(OH)2⁺ + OH + 2 e⁻", "eV": {"ωB97M-V": 10.93, "PBE0-D3(BJ)": 10.75, "r²SCAN-D4": 10.75, "B2GP-PLYP-D3(BJ)": 10.96, "CCSD(T)": 11.05}, "agreement": "They agree on its sign, and span 0.30 eV (3% of ωB97M-V's).", "of_which_eV": {"zero-point": -0.07, "spin–orbit": 0.0}, "dissociation_energy_of_Y(OH)3⁺_into_these_in_ωB97M-V_eV": 1.23}, {"dissociative ionisation": "e⁻ + Y(OH)3 → Y(OH)2 + OH⁺ + 2 e⁻", "eV": {"ωB97M-V": 18.33, "PBE0-D3(BJ)": 18.05, "r²SCAN-D4": 18.14, "B2GP-PLYP-D3(BJ)": 18.2, "CCSD(T)": 18.27}, "agreement": "They agree on its sign, and span 0.28 eV (2% of ωB97M-V's).", "of_which_eV": {"zero-point": -0.15, "spin–orbit": 0.0}, "dissociation_energy_of_Y(OH)3⁺_into_these_in_ωB97M-V_eV": 8.63}, {"dissociative attachment": "e⁻ + Y(OH)3 → Y(OH)2⁻ + OH", "eV": {"ωB97M-V": 4.6, "PBE0-D3(BJ)": 4.44, "r²SCAN-D4": 4.58, "B2GP-PLYP-D3(BJ)": 4.53, "CCSD(T)": 4.43}, "agreement": "They agree on its sign, and span 0.17 eV (4% of ωB97M-V's).", "of_which_eV": {"zero-point": -0.15, "spin–orbit": 0.0}, "dissociation_energy_of_Y(OH)3⁻_into_these_in_ωB97M-V_eV": 4.81}, {"dissociative attachment": "e⁻ + Y(OH)3 → Y(OH)2 + OH⁻", "eV": {"ωB97M-V": 3.65, "PBE0-D3(BJ)": 3.52, "r²SCAN-D4": 3.54, "B2GP-PLYP-D3(BJ)": 3.53, "CCSD(T)": 3.57}, "agreement": "They agree on its sign, and span 0.13 eV (4% of ωB97M-V's).", "of_which_eV": {"zero-point": -0.1, "spin–orbit": 0.0}, "dissociation_energy_of_Y(OH)3⁻_into_these_in_ωB97M-V_eV": 3.86}, {"ion pair": "e⁻ + Y(OH)3 → Y(OH)2⁺ + OH⁻ + e⁻", "eV": {"ωB97M-V": 9.23, "PBE0-D3(BJ)": 9.17, "r²SCAN-D4": 9.14, "B2GP-PLYP-D3(BJ)": 9.22, "CCSD(T)": 9.27}, "agreement": "They agree on its sign, and span 0.13 eV (1% of ωB97M-V's).", "of_which_eV": {"zero-point": -0.07, "spin–orbit": 0.0}}]}], "notes": ["In ωB97M-V the lowest dissociative ionisation here is e⁻ + Y(OH)3 → Y(OH)2⁺ + OH + 2 e⁻, at 10.93 eV. It's the lowest in the other methods too.", "In ωB97M-V the lowest dissociative attachment here is e⁻ + Y(OH)3 → Y(OH)2 + OH⁻, at 3.65 eV. It's the lowest in the other methods too."]}, "structures": [{"species": "Y(OH)3", "spin": "singlet", "in_ωB97X-D3(BJ)": {"parts": [{"part": "Y", "count": 1, "Hirshfeld_charge_e": 0.99}, {"part": "OH", "count": 3, "distances_Å": {"Y–O": 2.037}, "Hirshfeld_charge_e": -0.33}], "angles_degrees": {"O–Y–O": [120]}, "zero_point_energy_eV": 1.012, "harmonic_wavenumbers_cm⁻¹": "71 143 144 226 296 299 417 423 437 610 613 613 4012 4012 4013", "atoms_Å": "Y 0.000 0.000 0.000; O -0.653 0.624 -1.826; H -0.960 0.920 -2.677; O 1.748 0.723 0.755; H 2.567 1.061 1.105; O -1.096 -1.342 1.072; H -1.608 -1.967 1.576"}}, {"species": "Y(OH)3⁺", "spin": "doublet", "⟨S²⟩_in_ωB97M-V": 0.76, "starts_relaxed": {"by the learned potential": 28, "by DFT": 6}, "in_ωB97X-D3(BJ)": {"parts": [{"part": "Y", "count": 1, "Hirshfeld_charge_e": 1.27, "Hirshfeld_spin": -0.02}, {"part": "OH", "count": 1, "distances_Å": {"Y–O": 1.95}, "Hirshfeld_charge_e": -0.22, "Hirshfeld_spin": 0.0}, {"part": "OH", "count": 2, "distances_Å": {"Y–O": 2.099}, "Hirshfeld_charge_e": -0.02, "Hirshfeld_spin": 0.51}], "angles_degrees": {"O–Y–O": [65, 120]}, "zero_point_energy_eV": 1.011, "harmonic_wavenumbers_cm⁻¹": "99 105 114 265 288 314 477 478 560 574 646 714 3859 3874 3948", "atoms_Å": "Y 0.000 0.000 0.000; O 0.354 -0.366 -1.883; H 0.631 -0.656 -2.752; O 1.575 -0.033 1.388; H 2.318 -0.421 1.863; O -0.057 -1.587 1.373; H 0.296 -2.374 1.805"}}, {"species": "Y(OH)3⁻", "spin": "doublet", "⟨S²⟩_in_ωB97M-V": 0.75, "starts_relaxed": {"by the learned potential": 28, "by DFT": 6}, "in_ωB97X-D3(BJ)": {"parts": [{"part": "Y", "count": 1, "Hirshfeld_charge_e": 0.14, "Hirshfeld_spin": 0.95}, {"part": "OH", "count": 3, "distances_Å": {"Y–O": 2.067}, "Hirshfeld_charge_e": -0.38, "Hirshfeld_spin": 0.02}], "angles_degrees": {"O–Y–O": [112]}, "zero_point_energy_eV": 0.93, "harmonic_wavenumbers_cm⁻¹": "72i 110 119 122 145 151 199 203 249 542 543 544 4025 4026 4026", "atoms_Å": "Y 0.000 0.000 0.000; O -0.339 0.151 -2.034; H -0.524 0.248 -2.962; O 1.994 0.261 0.481; H 2.909 0.402 0.698; O -0.767 -1.751 0.787; H -1.130 -2.550 1.151"}}], "notes_on_the_results": {"doubts": ["Y(OH)3⁻ keeps 1 imaginary mode, of up to 72i cm⁻¹, which pushing the atoms that way didn't remove."]}, "run_times": ["ωB97X-D3(BJ) relaxations of a neutral species, with its vibrations, and its single points in four functionals and with spin–orbit coupling, and its ions at that structure, its Hartree–Fock orbitals and its dipole in small fields, in PySCF, 3 runs (2 to 7 atoms): 21 to 318 s each on 4 vCPUs (AMD EPYC).", "CCSD(T) in a quadruple-zeta basis, in PySCF, 8 runs (5 to 7 atoms): 34 to 524 s each on 8 vCPUs (AMD EPYC, Intel Xeon).", "search over the ions' shapes, conformers and spins, with the learned potential OrbMol-v2, 2 runs (5 to 7 atoms): 28 to 47 s each on 4 vCPUs (AMD EPYC).", "ωB97X-D3(BJ) relaxations of a cation, with its vibrations, and its single points in four functionals and with spin–orbit coupling, in PySCF, 3 runs (2 to 7 atoms): 16 to 672 s each on 4 vCPUs (AMD EPYC).", "ωB97X-D3(BJ) relaxations of an anion, with its vibrations, and its single points in four functionals and with spin–orbit coupling, in PySCF, 3 runs (2 to 7 atoms): 16 to 611 s each on 4 vCPUs (AMD EPYC).", "CCSD(T) in a quadruple-zeta basis, in PySCF, 3 runs (2 atoms): 8 s each on 4 vCPUs (AMD EPYC)."]}